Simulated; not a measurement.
{"formula": "PdTeBrCl", "space_group": "P-1", "property": "effective masses", "method": {"name": "r²SCAN+rVV10 without spin–orbit coupling or phonons, as the bare bands' conductivity masses, averaged over each edge's carriers at 300 K", "program": "The DFT code and BoltzTraP2 26.3.1", "known_error": "In our tests against HSE06 with spin–orbit coupling, r²SCAN's mean masses were 8% off for the electrons of 12 semiconductors and 13% off for the holes of nine, which were mostly too light."}, "notes": ["A carrier's mass is the harmonic mean over directions.", "The distance to the next band is the least at one k-point, among the states within 0.1 eV of the edge.", "Spin–orbit coupling on its heavy atoms can change the masses markedly.", "Coordinates of k are in the reciprocal axes of the conventional cell."], "caution": "Some of these results are doubtful; see the notes after them.", "structure": {"cell": {"a": 4.015, "b": 6.819, "c": 7.919, "alpha": 71.22, "beta": 84.09, "gamma": 85.25}, "sites": [["Pd", "2i", 0.235, 0.2562, 0.4908], ["Te", "2i", 0.3166, 0.9891, 0.3211], ["Br", "2i", 0.1816, 0.48, 0.7009], ["Cl", "2i", 0.3104, 0.8054, 0.9316]], "relaxed_in": "r²SCAN+rVV10", "starting_structure": "a calculated one, made by putting other elements into a structure from the Materials Project or the Crystallography Open Database and relaxing it with the learned potential PET-OMat"}, "values": {"electron_mass_mₑ": 0.64, "electron_masses_by_direction_mₑ": {"at 23° from [1−10]": 0.37, "at 15° from [111]": 0.89, "at 18° from [11−1]": 1.1}, "electron_mass_within_layers_mₑ": 0.56, "electron_density_of_states_mass_mₑ": 1.1, "effective_density_of_conduction_states_at_300_K_per_cm3": 3e+19, "conduction_bottom_at": "near k = (0.18, −0.27, 0.24)", "distance_to_the_next_conduction_band_eV": 0.0, "hole_mass_mₑ": 1.4, "hole_masses_by_direction_mₑ": {"at 23° from [11−1]": 0.62, "at 9° from [1−10]": 3.2, "at 9° from [101]": 4.8}, "hole_mass_within_layers_mₑ": 1.4, "hole_density_of_states_mass_mₑ": 2.7, "effective_density_of_valence_states_at_300_K_per_cm3": 1.1e+20, "valence_top_at": "near k = (0.02, 0.09, 0.18)", "distance_to_the_next_valence_band_eV": 0.07}, "ground_state": {"method": "r²SCAN+rVV10", "program": "dft", "energy_above_hull_meV_per_atom": 4, "magnetic_order": "none"}, "notes_on_the_results": {"notes": ["HSE06 puts the valence top at Γ, so the holes' masses may differ from these.", "The remaining notes are on the crystal's structure and ground state.", "In our tests on compounds of Rh, Ir, Pd, Pt or Au with oxygen or a halogen, so narrow a gap in r²SCAN+rVV10 was typically 45 to 65% narrower than HSE06's, which may itself be too wide."]}, "run_times": {"this_property": ["r²SCAN+rVV10 single point with band energies, 5 runs (8 atoms, 54 k-points): from 8 s (bands at 136 k-points) to 13 s (bands at 320 k-points) on 16 vCPUs (Intel Xeon), summing to 54 s.", "r²SCAN+rVV10 single point with band energies (8 atoms, 54 k-points, bands at 2 k-points): 10 s on 4 vCPUs (Intel Xeon).", "BoltzTraP2, band interpolation and Boltzmann transport (8 atoms, 4 bands, 645 irreducible k-points): 8 s on 4 vCPUs (AMD EPYC).", "Together these used 16 vCPU-minutes."]}}